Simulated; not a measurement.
{"formula": "KCoF3", "space_group": "Pm-3m", "property": "the elastic constants, and the bulk, shear and Young's moduli", "method": {"name": "small strains, starting from the crystal as relaxed in rev-vdW-DF2", "program": "VASP 6.6.1", "run_in": "rev-vdW-DF2", "as_run": ["VASP strained the relaxed crystal, in rev-vdW-DF2."], "in_general": "The cell is strained slightly along each independent direction, its atoms are relaxed, and the elastic constants are read from the stresses, in the ground state's own method and magnetic order. The moduli are Hill's means for a dense polycrystal at 0 K. They say how a perfect crystal gives at first, and nothing of when it yields or breaks. Our DFT code, VASP or ABINIT gives the forces and stresses, and our own scripts fit the constants to them. Outside our DFT code they also relax the atoms, and they correct VASP's stress for its cutoff."}, "notes": ["VASP strained the relaxed crystal, in rev-vdW-DF2."], "caution": "Some of these results are doubtful; see the notes after them.", "structure": {"cell": {"a": 4.067}, "sites": [["K", "1a", 0, 0, 0], ["Co", "1b", 0.5, 0.5, 0.5], ["F", "3c", 0, 0.5, 0.5]], "relaxed_in": "rev-vdW-DF2", "starting_structure": "a measured one from the Crystallography Open Database"}, "values": {"bulk_modulus_in_GPa": null, "shear_modulus_in_GPa": null, "Young's_modulus_in_GPa": null}, "notes_on_the_results": {"notes": ["Stiffness: no reliable result. The energy jumps in a strained cell, as it does where the electrons end in another state, so the stresses give no reliable elastic constants.", "A linear fit to the stresses all the same gives, in GPa, C₁₁ = 127, C₁₂ = 51.5, C₄₄ = 27.5 (atoms relaxed under strains of about 1%, averaged over magnetic domains). Hill's mean of those gives a bulk modulus of 76.7 GPa and a shear modulus of 31.2 GPa. These numbers may be far off, and don't count as results."]}, "run_times": {"this_calculation": ["The learned potential PET-OMat, finite-difference Hessian to precondition DFT's relaxation, 5 runs (10 atoms): 1 s each on 4 vCPUs (Intel Xeon), summing to 5 s.", "VASP, rev-vdW-DF2 relaxation in a fixed cell for the elastic constants, 7 runs (10 atoms, 7×7×7 k-mesh, spin-polarised, 1 step): 3.9 to 17 min each on 16 vCPUs, summing to 70 min.", "Together these used 19 vCPU-hours."]}}